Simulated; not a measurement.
{"formula": "Ta2MnRu", "space_group": "P4/mmm", "property": "plasma frequency and Fermi velocity", "method": {"name": "r²SCAN", "program": "The DFT code and BoltzTraP2 26.3.1", "known_error": "In our tests on 28 metals, its plasma frequencies missed the measured ones by 13% in the median and were mostly too high, most of all in the magnets Fe and FeSn, at 1.7 and 2.6 times the measured."}, "notes": ["BoltzTraP2 interpolated the bands from 315 irreducible k-points. The sums over the Fermi surface are at 300 K, without spin–orbit coupling. The plasma frequency is Drude's, unscreened. All electrons are taken to have one mean free path λ, which isn't calculated. Correlations that make electrons heavier are left out."], "values": {"plasma_frequency_eV": 5.02, "rms_fermi_velocity_1e5_m_per_s": 4.57, "resistivity_times_mean_free_path_1e-16_ohm_m2": 10.1, "lowest_plasma_frequency_eV": 4.95, "highest_plasma_frequency_eV": 5.14, "resistivity_times_mean_free_path_along_best_axis_1e-16_ohm_m2": 9.52, "resistivity_times_mean_free_path_along_worst_axis_1e-16_ohm_m2": 10.4}, "structure": {"cell": {"a": 4.38, "c": 3.118}, "sites": [["Ta", "2e", 0, 0.5, 0.5], ["Mn", "1a", 0, 0, 0], ["Ru", "1c", 0.5, 0.5, 0]], "relaxed_in": "r²SCAN", "starting_structure": "a calculated one from the Alexandria database"}, "ground_state": {"method": "r²SCAN", "program": "dft", "energy_above_hull_meV_per_atom": 59, "magnetic_order": "none"}, "notes_on_the_results": {"notes": ["The plasma frequency is 4.95 eV in the ab plane and 5.14 along c, with a root mean square of 5.02. On their own k-mesh, these sums have 0.69 states per eV and atom at the Fermi level.", "The resistivity times λ is 10.4 × 10⁻¹⁶ Ω m² in the ab plane and 9.52 along c, with a harmonic mean of 10.1."]}, "run_times": {"this_property": ["r²SCAN single point with band energies, 3 runs (4 atoms, 784 k-points): from 11 s (bands at 135 k-points) to 35 s (bands at 320 k-points) on 4 vCPUs (Intel Xeon), summing to 61 s.", "BoltzTraP2, band interpolation and Boltzmann transport, 2 runs (4 atoms): 7 s (9 bands, 135 irreducible k-points) and 8 s (10 bands, 315 irreducible k-points) on 4 vCPUs (AMD EPYC).", "Together these used 5.1 vCPU-minutes."]}}